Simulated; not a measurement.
{"formula": "Ca2RhGa3", "space_group": "R-3m", "property": "plasma frequency and Fermi velocity", "method": {"name": "r²SCAN", "program": "The DFT code and BoltzTraP2 26.3.1", "known_error": "In our tests on 28 metals, its plasma frequencies missed the measured ones by 13% in the median and were mostly too high, most of all in the magnets Fe and FeSn, at 1.7 and 2.6 times the measured."}, "notes": ["BoltzTraP2 interpolated the bands from 189 irreducible k-points. The sums over the Fermi surface are at 300 K, without spin–orbit coupling. The plasma frequency is Drude's, unscreened. All electrons are taken to have one mean free path λ, which isn't calculated. Correlations that make electrons heavier are left out."], "values": {"plasma_frequency_eV": 4.93, "rms_fermi_velocity_1e5_m_per_s": 6.69, "resistivity_times_mean_free_path_1e-16_ohm_m2": 14.3, "lowest_plasma_frequency_eV": 4.76, "highest_plasma_frequency_eV": 5.01, "resistivity_times_mean_free_path_along_best_axis_1e-16_ohm_m2": 13.7, "resistivity_times_mean_free_path_along_worst_axis_1e-16_ohm_m2": 15.5}, "structure": {"cell": {"a": 5.451, "c": 13.22}, "sites": [["Ca", "6c", 0, 0, 0.373], ["Rh", "3a", 0, 0, 0], ["Ga", "9d", 0.5, 0, 0.5]], "relaxed_in": "r²SCAN", "starting_structure": "a calculated one from the Alexandria database"}, "ground_state": {"method": "r²SCAN", "program": "dft", "energy_above_hull_meV_per_atom": 64, "magnetic_order": "none"}, "notes_on_the_results": {"notes": ["The plasma frequency is 5.01 eV in the ab plane and 4.76 along c, with a root mean square of 4.93. On their own k-mesh, these sums have 0.39 states per eV and atom at the Fermi level.", "The resistivity times λ is 13.7 × 10⁻¹⁶ Ω m² in the ab plane and 15.5 along c, with a harmonic mean of 14.3.", "The remaining notes are on the crystal's structure and ground state.", "Another structure of this formula, one from Alexandria in space group P6_3/mmc, lies 63 meV per atom below the crystal."]}, "run_times": {"this_property": ["r²SCAN single point with band energies, 2 runs (6 atoms, 432 k-points): 17 s (bands at 85 k-points) and 18 s (bands at 189 k-points) on 4 vCPUs.", "r²SCAN single point with band energies (6 atoms, 432 k-points, bands at 320 k-points): 7 s on 16 vCPUs (AMD EPYC).", "BoltzTraP2, band interpolation and Boltzmann transport, 2 runs (6 atoms, 5 bands): 9 s (85 irreducible k-points) and 10 s (189 irreducible k-points) on 4 vCPUs (AMD EPYC).", "Together these used 5.5 vCPU-minutes."]}}